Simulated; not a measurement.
{"formula": "Y2Ti2O7", "space_group": "Fd-3m", "property": "the elastic constants, and the bulk, shear and Young's moduli", "method": {"name": "small strains, starting from the crystal as relaxed in vdW-DF2", "program": "VASP 6.6.1", "run_in": "vdW-DF2", "as_run": ["VASP strained the relaxed crystal, in vdW-DF2."], "in_general": "The cell is strained slightly along each independent direction, its atoms are relaxed, and the elastic constants are read from the stresses, in the ground state's own method and magnetic order. The moduli are Hill's means for a dense polycrystal at 0 K. They say how a perfect crystal gives at first, and nothing of when it yields or breaks. Our DFT code, VASP or ABINIT gives the forces and stresses, and our own scripts fit the constants to them. Outside our DFT code they also relax the atoms, and they correct VASP's stress for its cutoff."}, "notes": ["VASP strained the relaxed crystal, in vdW-DF2."], "values": {"bulk_modulus_in_GPa": 175, "shear_modulus_in_GPa": 96, "Young's_modulus_in_GPa": 243}, "structure": {"origin_choice": 2, "cell": {"a": 10.303}, "sites": [["Y", "16c", 0, 0, 0], ["Ti", "16d", 0.5, 0.5, 0.5], ["O", "8a", 0.125, 0.125, 0.125], ["O", "48f", 0.4208, 0.125, 0.125]], "relaxed_in": "vdW-DF2", "starting_structure": "a measured one from the Crystallography Open Database"}, "notes_on_the_results": {"notes": ["Elastic constants in GPa (atoms relaxed under strains of about 1%): C₁₁ = 318, C₁₂ = 104, C₄₄ = 88.9.", "A polycrystal, by Hill's mean: bulk modulus 175 GPa, shear modulus 95.7 GPa, Young's modulus 243 GPa, Poisson's ratio 0.27."]}, "run_times": {"this_calculation": ["The learned potential PET-OMat, finite-difference Hessian to precondition DFT's relaxation, 2 runs (22 atoms): 11 s each on 4 vCPUs (AMD EPYC).", "VASP, vdW-DF2 relaxation in a fixed cell for the elastic constants, 2 runs (22 atoms, 4×4×4 k-mesh, 3 steps): 6.8 to 8.1 min each on 32 vCPUs (AMD EPYC).", "Together these used 8.0 vCPU-hours."]}}